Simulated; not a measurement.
{"formula": "PuCoAl", "space_group": "Amm2", "property": "surface energy and work function", "of": {"face": "(0 1 1)", "termination": "Pu, with Co at 0.53 Å, Al at 1.18 Å and PuCoAl at 2.57 Å beneath it as cut"}, "method": {"name": "r²SCAN on a slab", "program": "dft", "known_error": "In our r²SCAN tests on four faces of Fe and Ni, work functions were 0.25 to 1.0 eV too low, and Fe's mean surface energy matched measurement; other magnets' are untested."}, "notes": ["The slab was started in the crystal's magnetic order, and no other was tried at the face.", "Its f electrons can settle in other orbitals than the crystal's, which isn't checked directly. In our tests that moved a metal's surface energy by about 0.1 J/m², and made an oxide's far too high.", "The surface stress is rough: in our test on one face of a metal, it went from 0.8 to 1.9 N/m with the mesh and the thickness.", "The moments are sizes, for each element's outermost atoms, however deep those lie. Each is within a sphere whose radius is about 0.4 of its atom's shortest bond, so a change in that bond at the face changes the value by that alone.", "The cut breaks 14.9 Pu–Al (3.04 to 3.07 Å), 14.9 Pu–Co (2.74 to 2.80 Å), 14.9 Pu–Pu (3.36 to 3.59 Å) and 7.4 Co–Al (2.60 to 2.64 Å) bonds per nm², for the two new faces together.", "The slab is bare and stoichiometric. A learned potential (PET-OMat) chose its cut and starting positions, from which r²SCAN relaxed it. A reconstruction may have been missed, and no other thickness was tried.", "The values leave out spin–orbit coupling.", "The remaining notes are on the crystal's structure and ground state.", "r²SCAN puts the magnetic metals Cr, Fe and Co too low in energy beside many of their compounds, so one that has been made can seem unstable, most of all where that element is among its competing phases.", "A partly filled 5f shell has several states in r²SCAN, and a calculation can end in one that is up to 0.1 eV per atom above the lowest, with another gap and another ranking of the magnetic orders. In our tests, r²SCAN's volumes for metals with moments on plutonium ran from 6% too small to 10% too large. An order of the 5f electrons can distort a crystal far more here than it really does: in our tests it strained a cubic one by 3.5%.", "The ground state's moments on plutonium are the spins alone, without the orbital moments that spin–orbit coupling brings. The real moments on plutonium, and their order, may be quite different, and in many such metals they vanish.", "DFT can miss strong correlation in the 5f bands of plutonium, so the real states at the Fermi level may be quite different.", "r²SCAN can give a metal moments that are too large, or that the real one lacks, and can choose the wrong order."], "caution": "Some of these results are doubtful; see the notes after them.", "values": {"surface_energy_J_per_m2": 1.54, "work_function_eV": 2.94, "tensile_surface_stress_averaged_over_directions_N_per_m": 1.0, "outer_atoms_move_out_from_slab_middle_A": {"Pu": -0.21}, "moment_within_spheres_of_topmost_atoms_μB": {"Pu": 4.85, "Co": 0.87}, "their_moment_within_spheres_in_the_crystal_μB": {"Pu": 4.62, "Co": 1.14}}, "structure": {"cell": {"a": 3.98, "b": 11.695, "c": 6.759}, "sites": [["Pu", "2a", 0, 0, 0], ["Pu", "4d", 0, 0.2067, 0.3452], ["Co", "2a", 0, 0, 0.5636], ["Co", "4e", 0.5, 0.1564, 0.0666], ["Al", "2b", 0.5, 0, 0.3393], ["Al", "4e", 0.5, 0.1167, 0.6823]], "relaxed_in": "r²SCAN", "starting_structure": "a calculated one from the Materials Project", "slab": {"atoms": 36, "thickness_A": 11.7, "surface_cell": {"a": 3.98, "b": 13.51, "gamma": 90.0}}}, "ground_state": {"method": "r²SCAN", "program": "dft", "energy_above_hull_meV_per_atom": 94, "magnetic_order": "antiferromagnetic"}, "notes_on_the_results": {"notes": ["The final run leaves forces of up to 0.35 eV/Å, so the slab isn't fully relaxed.", "The remaining notes are on the crystal's structure and ground state.", "The crystal's relaxation began in space group P-62m with 9 atoms in the primitive cell, and didn't keep that symmetry.", "Another structure of this formula, one built by analogy with a form of CeCoAl, in space group C2/m, lies 9 meV per atom below the crystal.", "Against the structure on which the magnetic orders were first compared, the lowest one's relaxation strains the crystal by up to 2.4% and shifts atoms by up to 0.12 Å."]}, "run_times": {"this_property": ["The learned potential PET-OMat, first guess at the structure, which DFT may not use (18 atoms): 9 s on 4 vCPUs (AMD EPYC).", "The learned potential PET-OMat, screening and relaxations of candidate slabs, 3 runs (at most 96 atoms): from 63 s (1 face) to 5.1 min (12 faces) on 16 vCPUs, summing to 7.7 min.", "r²SCAN relaxation in a fixed cell, with its SCF unconverged, 3 runs (spin-polarised, cell with vacuum): from 21 min (36 atoms, 30 k-points) to 3.7 h (72 atoms, 15 k-points) on 16 vCPUs (AMD EPYC), summing to 6.8 h.", "r²SCAN relaxation in a fixed cell, out of memory (72 atoms, 15 k-points, spin-polarised, cell with vacuum): 5 s on 32 vCPUs (Intel Xeon).", "r²SCAN relaxation in a fixed cell (36 atoms, 30 k-points, spin-polarised, cell with vacuum, 10 steps): 2.4 h on 32 vCPUs (AMD EPYC).", "r²SCAN relaxation in a fixed cell (18 atoms, 60 k-points, spin-polarised, cell with vacuum, 6 steps): 14 min on 16 vCPUs (AMD EPYC).", "r²SCAN single point, 4 runs (spin-polarised): from 6.0 min (18 atoms, 112 k-points, cell with vacuum) to 26 min (36 atoms, 56 k-points, cell with vacuum) on 16 vCPUs (AMD EPYC), summing to 50 min.", "Together these used 205 vCPU-hours.", "These runs were for 3 cuts of its faces together."]}}